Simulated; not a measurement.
{"film": "amorphous TiO₂", "gas": "H₂S", "bond": "Ti–O", "reaction": "Ti–O + H₂S → Ti–SH + H–O", "method": "Plane-wave PAW DFT in VASP 6.6.1, at Γ, in fixed periodic cells with one molecule and no spin. The learned potential PET-MAD, with D3(BJ), proposed paths from each bond's roomiest sides, chose the bonds that DFT repeats, and chose the optimiser's steps. r²SCAN+rVV10 converged every minimum and saddle on its own forces at 400 eV, and relaxed down both sides of each saddle. Vibrations, and the energies that an outcome or a doubt quotes, are also at those settings. The other energies are single points at those structures, at 600 eV and with harder PAW datasets for most non-metals, in r²SCAN+rVV10, r²SCAN, rev-vdW-DF2 and PBE0-D3(BJ), of which the last three may prefer other structures. The top and the products were also tried as a triplet and with opposed spins, in r²SCAN+rVV10.", "cells": "The film is modelled by 6 periodic cells, with no surface, which were chosen from 8 for a low energy and a wide gap. First the learned potential PET-MAD-S 1.6 quenched them from the melt at a median of about 50 K/ps, with springs to keep hot anions from pairing. r²SCAN, in an earlier build of our DFT code, then aged each by keeping whichever of over 100 local disturbances lowered it, and r²SCAN+rVV10 relaxed it to zero stress. This record uses 3 of them, with their atoms relaxed again in VASP.", "atoms_in_a_cell": {"O": 72, "Ti": 36}, "check_against_measurements": "These reactions missed our check against the literature, which is thin, and covers only H₂O and H₂ at Si–O, Ge–O, Si–Si and Si–N. With zero-point energies, r²SCAN+rVV10's lowest energies of reaction were 0.5 to 1.6 eV under four measured enthalpies, in silica, a sodium silicate and amorphous silicon, with one sign right. That mean error of 1.1 eV, or 530% of their size, misses both our first mark of 35% and the looser 0.3 eV that replaced it. Looking afterwards, we found each measured value between our lowest and typical ones, so these quickly made cells' most strained bonds are probably weaker than those that such measurements see. Only two of three measured orders were right, as H₂ came out harder to free from silicon than from its nitride. Two barriers met their mark of 25% on average, which says little: H₂'s release from silicon was 36% too high, and SiO₂'s typical barrier for H₂O matched a value that a model only extrapolates from the growth of cracks.", "known_errors": "In 14 such reactions of small molecules, all four functionals put the top too low against CCSD(T), by 0.16 to 0.23 eV on average (12 to 18%). So their agreement doesn't bound the error, and a rate may be 10³ to 10⁴ times too high at 25 °C, though tunnelling would raise the true one. Their energies of reaction were 0.03 to 0.05 eV off (4 to 8%). At 26 bonds in films, none of them a sulphide or selenide, our second DFT code agreed in r²SCAN+rVV10 to about 0.01 eV (1 to 2%). So did a 2×2×2 mesh, but for In₂O₃ and silicon's Si–Si, where it was 0.05 to 0.08 eV higher (3 to 13%). The search can miss the molecule's lowest pose near a bond, which leaves a barrier too low. The rest is by the learned potential. In a cell twice as wide, tops moved by 0.05 eV on average (3%) and products by 0.08 eV (13%), mostly down. The choice of random bonds leaves a typical value unsure by about 0.2 eV (11% of a top, and 27% of an energy of reaction), and a lowest value depends on these cells' few most strained bonds. The search is less sure in a film with a metal. In three of six such cases, twice the effort found a top or products 0.3 to 0.4 eV lower (about half the lowest values' mean size). It moved medians by up to 0.4 eV (45% of their mean size) for H₂O, and by up to 1.9 eV (160%) for HBr in Al₂O₃, so a large molecule's typical values in a dense film mean little.", "definitions": "The molecule H–Y splits across one of the film's bonds M–X, to give M–Y and X–H. Here M is Ti, X is O, and Y is the molecule's S. At a metal, Y usually ends among several cations, of which M is only one and needn't be the nearest, so a film's different bonds can give much the same products. Energies over the free gas include the strain of making room in a cell of fixed volume, which a surface would spare, and which can outweigh the bonds' own energies in a dense film or for a large molecule. The molecule reacts alone, inside the film. A second molecule, a surface, a charge or a radical can lower the barrier greatly. Other reactions, as where H goes to an atom that isn't bonded to M, weren't searched, and may be easier or end lower. These products too may lie lower once they have moved further apart. The top is the path's highest saddle, and the barrier counts from the lowest minimum found before it, which is usually the intact molecule near the bond or bound to M. Its way through the film to that minimum isn't included, and may be the slower step. The potential also proposed other forms of the molecule and of the products near the path's two ends, and the ways between those and the path weren't followed. The energy of reaction is that of the products' lowest form found. Where the film relaxed lower once the gas was taken away, energies count from that. Rates are for one bond, by harmonic transition-state theory, with no tunnelling or back reaction. Only the molecule, M, X and X's own H vibrate, none more softly than 60 cm⁻¹. A prefactor goes with the barrier as given, and so holds the zero-point term. The rate at 1 bar is the rate once there times the chance that a molecule is there, in equilibrium with an ideal gas, and free energies have each gas at 1 bar. The film needn't last at these temperatures.", "search": "The cells have 608 such bonds. The potential searched 24 at random, and 24 more whose tops or products were their cell's lowest in a quicker look at the rest. At the random ones it found other bonds reacting too or instead at 12, a saddle at 6, no path at 4, the molecule splitting at another bond first at 1 and products that didn't last at 1. Those counts aren't DFT's.", "summary_eV": {"the lowest top over the free gas": {"r²SCAN+rVV10": 0.73, "r²SCAN": 1.19, "rev-vdW-DF2": 0.85, "PBE0-D3(BJ)": 0.61, "note": "Of the 5 bonds studied, the molecule splits at another bond first at 1. M and X stay bonded. With the gas taken from the path's start, the film relaxes to a form 0.19 eV over its first, so energies over the bare film may be too high by as much, and the barrier off by as much."}, "the barrier at the bond with the lowest top": {"r²SCAN+rVV10": 0.48, "r²SCAN": 0.47, "rev-vdW-DF2": 0.5, "PBE0-D3(BJ)": 0.51, "note": "Of the 5 bonds studied, the molecule splits at another bond first at 1. M and X stay bonded. With the gas taken from the path's start, the film relaxes to a form 0.19 eV over its first, so energies over the bare film may be too high by as much, and the barrier off by as much."}, "the lowest energy of reaction": {"r²SCAN+rVV10": -0.11, "r²SCAN": 0.36, "rev-vdW-DF2": 0.07, "PBE0-D3(BJ)": -0.25, "note": "M and X stay bonded. With the gas taken from the path's start, the film relaxes to a form 0.19 eV over its first, so energies over the bare film may be too high by as much, and the barrier off by as much."}, "a typical top over the free gas": {"r²SCAN+rVV10": 3.49, "r²SCAN": 3.94, "rev-vdW-DF2": 3.55, "PBE0-D3(BJ)": 3.19, "note": "It's over 2 bonds. The potential found a path of this reaction's own at only 6 of 24 random bonds. Of the 3 typical bonds studied, the molecule splits at another bond first at 1. M and X stay bonded at 2 of them. A doubt at one of them: With the gas taken from the path's start, the film relaxes to a form 0.71 eV over its first, so energies over the bare film may be too high by as much, and the barrier off by as much."}, "a typical barrier": {"note": "None is given at a metal, where it would mostly measure dragging a bound molecule from another cation to a crowded bond."}, "a typical energy of reaction": {"r²SCAN+rVV10": 2.01, "r²SCAN": 2.46, "rev-vdW-DF2": 2.14, "PBE0-D3(BJ)": 1.74, "note": "It's over 3 bonds. The potential found a path of this reaction's own at only 6 of 24 random bonds. M and X stay bonded at 2 of them. A doubt at one of them: With the gas taken from the path's start, the film relaxes to a form 0.71 eV over its first, so energies over the bare film may be too high by as much, and the barrier off by as much."}}, "methods_agree_on": {"the sign of the lowest energy of reaction": false, "the sign of a typical energy of reaction": true, "the order of the bonds' tops": true, "the order of their energies of reaction": true}, "bonds": [{"cell": 1, "atoms_M_and_X": [89, 24], "chosen_for": "being typical", "outcome": "The path has one saddle. With the final settings and zero-point energies next to no barrier is left, so it has no rate. M and X stay bonded in the products.", "over_the_free_gas_and_the_bare_film_eV": {"before the top": {"r²SCAN+rVV10": 3.59, "r²SCAN": 4.02, "rev-vdW-DF2": 3.73, "PBE0-D3(BJ)": 3.08}, "top": {"r²SCAN+rVV10": 3.7, "r²SCAN": 4.14, "rev-vdW-DF2": 3.82, "PBE0-D3(BJ)": 3.25}, "products": {"r²SCAN+rVV10": 2.01, "r²SCAN": 2.46, "rev-vdW-DF2": 2.25, "PBE0-D3(BJ)": 1.59}}, "barrier_eV": {"r²SCAN+rVV10": 0.11, "r²SCAN": 0.12, "rev-vdW-DF2": 0.09, "PBE0-D3(BJ)": 0.18}, "r²SCAN+rVV10": {"zero-point_energies_to_add_eV": {"before the top": 0.17, "top": 0.06, "products": 0.19}, "top's_imaginary_wavenumber_with_the_rest_of_the_film_held_per_cm": 564, "bare_film": {"M's_neighbours_Å": "O 1.80, O 1.88, O 1.96, O 1.98, O 2.14, O 2.17", "X's_neighbours_Å": "Ti 1.86, Ti 1.95, Ti 2.17", "angles_at_X_from_M_degrees": [102, 112], "distances_Å": {"M–X": 2.17}, "Bader_charges": {"M": 2.33, "X": -1.22}, "gap_at_Γ_eV": {"r²SCAN+rVV10": 3.0, "PBE0-D3(BJ)": 4.96}}, "before the top": {"distances_Å": {"M–X": 3.02, "M–Y": 3.01, "Y–H": 1.34, "X–H": 1.81}, "Bader_charges": {"M": 2.24, "X": -1.16, "Y": -0.04, "H": 0.06}, "Y's_neighbours_Å": "H 1.34, H 1.36, Ti 2.50, Ti 2.54, Ti 3.01", "other_bonds_changed": {"made": {"O–Ti": 4, "Ti–S(Y)": 2}, "parted": {"O–Ti": 4, "O–Ti(M)": 1}}, "gap_at_Γ_eV": {"r²SCAN+rVV10": 2.66, "PBE0-D3(BJ)": 4.53}}, "top": {"distances_Å": {"M–X": 2.84, "M–Y": 2.89, "Y–H": 1.51, "X–H": 1.32}, "Bader_charges": {"M": 2.24, "X": -1.2, "Y": -0.33, "H": 0.36}, "other_bonds_changed": {"made": {"O–Ti": 4, "Ti–S(Y)": 2}, "parted": {"O–Ti": 4, "O–Ti(M)": 1}}, "gap_at_Γ_eV": {"r²SCAN+rVV10": 2.4, "PBE0-D3(BJ)": 4.2}}, "products": {"distances_Å": {"M–X": 2.21, "M–Y": 2.71, "Y–H": 3.6, "X–H": 1.01}, "Bader_charges": {"M": 2.29, "X": -1.32, "Y": -0.49, "H": 0.64}, "Y's_neighbours_Å": "H 1.34, Ti 2.40, Ti 2.65, Ti 2.71", "other_bonds_changed": {"made": {"O–Ti": 5, "Ti–S(Y)": 2}, "parted": {"O–Ti": 4, "O–Ti(M)": 1}}, "gap_at_Γ_eV": {"r²SCAN+rVV10": 2.22, "PBE0-D3(BJ)": 4.0}}, "atoms_about_M_at_the_top_Å": "Ti(M) 0.00 0.00 0.00; O -1.74 -0.26 0.00; O 0.10 -0.63 1.69; O 0.57 1.74 -0.12; O 1.49 -0.30 -1.17; H(H) -0.06 -1.71 -1.79; O(X) -0.94 -1.01 -2.48; S(Y) 0.93 -2.54 -1.02; Ti 2.15 1.47 -1.38; O -2.46 1.16 -2.08; O -1.51 -2.99 -0.68; Ti -0.90 0.72 -3.30; Ti 2.65 -1.39 -2.43; Ti 0.94 -3.76 1.19; H 0.57 -3.77 -1.48; O -3.53 -1.76 -1.23; Ti -1.92 -2.69 -2.56; O 1.56 -1.89 -3.87; O 2.64 -3.90 0.34; O -0.08 0.11 -4.95; O -0.72 -3.99 -2.96; O 2.95 -3.46 -2.53; O -1.38 -2.39 -4.72", "rates": {"25 °C": {"free_energy_of_reaction_eV": 2.7}, "400 °C": {"free_energy_of_reaction_eV": 3.4}, "900 °C": {"free_energy_of_reaction_eV": 4.29}}}, "doubts": ["Some of these results are doubtful; see the notes after them."], "notes_on_the_results": {"doubts": ["With the gas taken from the path's start, the film relaxes to a form 0.71 eV over its first, so energies over the bare film may be too high by as much, and the barrier off by as much."]}}, {"cell": 2, "atoms_M_and_X": [74, 56], "chosen_for": "a low top and low products", "outcome": "The path has one saddle. The barrier counts from another minimum of the molecule's, which lies 0.07 eV under the path's start. That minimum was found close by in another search, which may not be among these runs. The molecule rests on another atom than M, and the barrier includes its move from there, where it may split more easily. The products' lowest form is 0.10 eV under the path's own end. M and X stay bonded in the products.", "over_the_free_gas_and_the_bare_film_eV": {"before the top": {"r²SCAN+rVV10": 0.25, "r²SCAN": 0.72, "rev-vdW-DF2": 0.35, "PBE0-D3(BJ)": 0.09}, "top": {"r²SCAN+rVV10": 0.73, "r²SCAN": 1.19, "rev-vdW-DF2": 0.85, "PBE0-D3(BJ)": 0.61}, "products": {"r²SCAN+rVV10": -0.11, "r²SCAN": 0.36, "rev-vdW-DF2": 0.07, "PBE0-D3(BJ)": -0.25}}, "barrier_eV": {"r²SCAN+rVV10": 0.48, "r²SCAN": 0.47, "rev-vdW-DF2": 0.5, "PBE0-D3(BJ)": 0.51}, "r²SCAN+rVV10": {"zero-point_energies_to_add_eV": {"before the top": 0.12, "top": 0.01, "products": 0.15}, "top's_imaginary_wavenumber_with_the_rest_of_the_film_held_per_cm": 620, "bare_film": {"M's_neighbours_Å": "O 1.80, O 1.81, O 1.91, O 1.93, O 2.08", "X's_neighbours_Å": "Ti 1.70, Ti 2.08", "angles_at_X_from_M_degrees": [143], "distances_Å": {"M–X": 2.08}, "Bader_charges": {"M": 2.32, "X": -1.04}, "gap_at_Γ_eV": {"r²SCAN+rVV10": 3.0, "PBE0-D3(BJ)": 4.97}}, "before the top": {"distances_Å": {"M–X": 2.06, "M–Y": 4.01, "Y–H": 1.35, "X–H": 4.47}, "Bader_charges": {"M": 2.32, "X": -1.04, "Y": 0.09, "H": 0.01}, "Y's_neighbours_Å": "H 1.34, H 1.35, Ti 2.60", "other_bonds_changed": {"made": {"Ti–S(Y)": 1}, "parted": {"O–Ti": 1}}, "gap_at_Γ_eV": {"r²SCAN+rVV10": 2.52, "PBE0-D3(BJ)": 4.34}}, "top": {"distances_Å": {"M–X": 2.27, "M–Y": 3.1, "Y–H": 1.52, "X–H": 1.34}, "Bader_charges": {"M": 2.29, "X": -1.1, "Y": -0.4, "H": 0.35}, "other_bonds_changed": {"made": {"Ti–S(Y)": 1}}, "gap_at_Γ_eV": {"r²SCAN+rVV10": 2.22, "PBE0-D3(BJ)": 3.96}}, "products": {"distances_Å": {"M–X": 2.31, "M–Y": 2.61, "Y–H": 3.07, "X–H": 0.99}, "Bader_charges": {"M": 2.28, "X": -1.26, "Y": -0.46, "H": 0.66}, "Y's_neighbours_Å": "H 1.35, Ti 2.56, Ti 2.61", "other_bonds_changed": {"made": {"Ti–S(Y)": 1}}, "gap_at_Γ_eV": {"r²SCAN+rVV10": 2.09, "PBE0-D3(BJ)": 3.84}}, "atoms_about_M_at_the_top_Å": "Ti(M) 0.00 0.00 0.00; O -0.86 -1.53 -0.27; O 0.07 0.62 -1.71; O -1.32 1.11 0.70; O 1.09 -0.17 1.61; O(X) 1.82 -1.13 -0.74; H(H) 2.38 0.08 -0.59; O 1.14 2.39 1.53; S(Y) 2.55 1.57 -0.82; Ti 1.39 0.55 -2.94; O 0.58 -2.11 -2.87; Ti 2.48 -2.11 -2.06; O 2.88 -1.99 1.92; H 3.83 1.40 -1.22; O 3.06 -0.40 -2.98; O 1.84 2.17 -3.65; O 4.25 -2.51 -1.51", "rates": {"25 °C": {"log10_prefactor_per_s": 14.3, "log10_rate_once_there_per_s": 6.2, "log10_rate_at_1_bar_per_s": -8.1, "its_range_over_the_methods": [-15.8, -6.0], "free_energy_of_reaction_eV": 0.53}, "400 °C": {"log10_prefactor_per_s": 13.4, "log10_rate_once_there_per_s": 9.8, "log10_rate_at_1_bar_per_s": -1.2, "its_range_over_the_methods": [-4.6, -0.3], "free_energy_of_reaction_eV": 1.17}, "900 °C": {"log10_prefactor_per_s": 13.2, "log10_rate_once_there_per_s": 11.1, "log10_rate_at_1_bar_per_s": 1.4, "its_range_over_the_methods": [-0.6, 1.9], "free_energy_of_reaction_eV": 1.97}}}, "doubts": ["Some of these results are doubtful; see the notes after them."], "notes_on_the_results": {"doubts": ["With the gas taken from the path's start, the film relaxes to a form 0.19 eV over its first, so energies over the bare film may be too high by as much, and the barrier off by as much."]}}, {"cell": 2, "atoms_M_and_X": [83, 21], "chosen_for": "a low top", "outcome": "The path has one saddle. The products' lowest form is 0.42 eV under the path's own end. M and X stay bonded in the products.", "over_the_free_gas_and_the_bare_film_eV": {"before the top": {"r²SCAN+rVV10": 0.25, "r²SCAN": 0.72, "rev-vdW-DF2": 0.35, "PBE0-D3(BJ)": 0.09}, "top": {"r²SCAN+rVV10": 0.77, "r²SCAN": 1.23, "rev-vdW-DF2": 0.86, "PBE0-D3(BJ)": 0.63}, "products": {"r²SCAN+rVV10": 0.26, "r²SCAN": 0.72, "rev-vdW-DF2": 0.42, "PBE0-D3(BJ)": 0.07}}, "barrier_eV": {"r²SCAN+rVV10": 0.51, "r²SCAN": 0.51, "rev-vdW-DF2": 0.52, "PBE0-D3(BJ)": 0.53}, "r²SCAN+rVV10": {"zero-point_energies_to_add_eV": {"before the top": 0.12, "top": 0.01, "products": 0.16}, "top's_imaginary_wavenumber_with_the_rest_of_the_film_held_per_cm": 659, "bare_film": {"M's_neighbours_Å": "O 1.84, O 1.88, O 1.97, O 1.97, O 1.99, O 2.20", "X's_neighbours_Å": "Ti 1.88, Ti 1.93, Ti 2.11", "angles_at_X_from_M_degrees": [94, 131], "distances_Å": {"M–X": 1.88}, "Bader_charges": {"M": 2.3, "X": -1.18}, "gap_at_Γ_eV": {"r²SCAN+rVV10": 3.0, "PBE0-D3(BJ)": 4.97}}, "before the top": {"distances_Å": {"M–X": 1.92, "M–Y": 2.6, "Y–H": 1.35, "X–H": 2.47}, "Bader_charges": {"M": 2.26, "X": -1.17, "Y": 0.09, "H": 0.01}, "Y's_neighbours_Å": "H 1.34, H 1.35, Ti 2.60", "other_bonds_changed": {"parted": {"O–Ti": 1}}, "gap_at_Γ_eV": {"r²SCAN+rVV10": 2.52, "PBE0-D3(BJ)": 4.34}}, "top": {"distances_Å": {"M–X": 2.07, "M–Y": 2.58, "Y–H": 1.55, "X–H": 1.24}, "Bader_charges": {"M": 2.24, "X": -1.21, "Y": -0.3, "H": 0.43}, "other_bonds_changed": {"made": {"O–Ti": 1}, "parted": {"O–Ti": 1}}, "gap_at_Γ_eV": {"r²SCAN+rVV10": 2.27, "PBE0-D3(BJ)": 4.04}}, "products": {"distances_Å": {"M–X": 2.11, "M–Y": 2.84, "Y–H": 2.09, "X–H": 0.99}, "Bader_charges": {"M": 2.27, "X": -1.3, "Y": -0.46, "H": 0.64}, "Y's_neighbours_Å": "H 1.34, Ti 2.42, Ti 2.84", "other_bonds_changed": {"made": {"O–Ti": 2, "Ti–S(Y)": 1}, "parted": {"O–Ti": 2}}, "gap_at_Γ_eV": {"r²SCAN+rVV10": 1.98, "PBE0-D3(BJ)": 3.72}}, "atoms_about_M_at_the_top_Å": "Ti(M) 0.00 0.00 0.00; O 0.80 1.04 -1.43; O 0.26 -1.74 -0.85; O -0.61 -0.17 1.88; O 1.95 -0.40 0.28; O(X) -1.51 1.42 0.11; O 0.76 1.73 1.19; H(H) -2.30 0.47 -0.06; S(Y) -2.33 -1.07 -0.20; H -2.16 -0.95 -1.52; Ti 1.79 -2.29 -0.03; Ti -1.13 1.74 2.16; O 0.27 3.42 -1.16; Ti -1.76 3.24 -0.46; O -1.69 2.41 -2.35; O -1.51 3.44 1.53; O -2.97 1.40 2.55; O -3.70 -1.24 -2.78; O -5.03 1.39 0.60", "rates": {"25 °C": {"log10_prefactor_per_s": 14.4, "log10_rate_once_there_per_s": 5.7, "log10_rate_at_1_bar_per_s": -8.6, "its_range_over_the_methods": [-16.4, -6.2], "free_energy_of_reaction_eV": 0.91}, "400 °C": {"log10_prefactor_per_s": 13.6, "log10_rate_once_there_per_s": 9.8, "log10_rate_at_1_bar_per_s": -1.2, "its_range_over_the_methods": [-4.7, -0.2], "free_energy_of_reaction_eV": 1.56}, "900 °C": {"log10_prefactor_per_s": 13.4, "log10_rate_once_there_per_s": 11.2, "log10_rate_at_1_bar_per_s": 1.5, "its_range_over_the_methods": [-0.5, 2.1], "free_energy_of_reaction_eV": 2.38}}}, "doubts": ["Some of these results are doubtful; see the notes after them."], "notes_on_the_results": {"doubts": ["With the gas taken from the path's start, the film relaxes to a form 0.10 eV over its first, so energies over the bare film may be too high by as much, and the barrier off by as much.", "The path's own end is only 0.06 eV under its top, so the way on to the products' lowest form may pass higher."]}}, {"cell": 2, "atoms_M_and_X": [93, 33], "chosen_for": "being typical", "outcome": "The path has one saddle. The barrier counts from another minimum of the molecule's, which lies 0.59 eV under the path's start. The products' lowest form is 0.30 eV under the path's own end. M and X stay bonded in the products.", "over_the_free_gas_and_the_bare_film_eV": {"before the top": {"r²SCAN+rVV10": 2.5, "r²SCAN": 2.96, "rev-vdW-DF2": 2.53, "PBE0-D3(BJ)": 2.29}, "top": {"r²SCAN+rVV10": 3.29, "r²SCAN": 3.74, "rev-vdW-DF2": 3.27, "PBE0-D3(BJ)": 3.12}, "products": {"r²SCAN+rVV10": 2.38, "r²SCAN": 2.84, "rev-vdW-DF2": 2.41, "PBE0-D3(BJ)": 2.15}}, "barrier_eV": {"r²SCAN+rVV10": 0.79, "r²SCAN": 0.79, "rev-vdW-DF2": 0.75, "PBE0-D3(BJ)": 0.83}, "r²SCAN+rVV10": {"zero-point_energies_to_add_eV": {"before the top": 0.17, "top": 0.07, "products": 0.18}, "top's_imaginary_wavenumber_with_the_rest_of_the_film_held_per_cm": 435, "bare_film": {"M's_neighbours_Å": "O 1.82, O 1.89, O 1.96, O 2.00, O 2.02, O 2.11", "X's_neighbours_Å": "Ti 1.96, Ti 1.97, Ti 1.99", "angles_at_X_from_M_degrees": [99, 102], "distances_Å": {"M–X": 1.96}, "Bader_charges": {"M": 2.3, "X": -1.17}, "gap_at_Γ_eV": {"r²SCAN+rVV10": 3.0, "PBE0-D3(BJ)": 4.97}}, "before the top": {"distances_Å": {"M–X": 2.03, "M–Y": 2.57, "Y–H": 1.34, "X–H": 3.71}, "Bader_charges": {"M": 2.27, "X": -1.12, "Y": 0.11, "H": 0.04}, "Y's_neighbours_Å": "H 1.33, H 1.34, Ti 2.54, Ti 2.57", "other_bonds_changed": {"made": {"Ti–S(Y)": 1}, "parted": {"O–Ti": 2}}, "gap_at_Γ_eV": {"r²SCAN+rVV10": 2.45, "PBE0-D3(BJ)": 4.25}}, "top": {"distances_Å": {"M–X": 2.07, "M–Y": 2.66, "Y–H": 1.46, "X–H": 1.33}, "Bader_charges": {"M": 2.26, "X": -1.16, "Y": -0.2, "H": 0.33}, "other_bonds_changed": {"made": {"Ti–S(Y)": 1}, "parted": {"O–Ti": 1}}, "gap_at_Γ_eV": {"r²SCAN+rVV10": 2.07, "PBE0-D3(BJ)": 3.82}}, "products": {"distances_Å": {"M–X": 2.1, "M–Y": 2.65, "Y–H": 2.48, "X–H": 1.04}, "Bader_charges": {"M": 2.28, "X": -1.28, "Y": -0.47, "H": 0.66}, "Y's_neighbours_Å": "H 1.34, Ti 2.54, Ti 2.61, Ti 2.65", "other_bonds_changed": {"made": {"Ti–S(Y)": 2}, "parted": {"O–Ti": 1}}, "gap_at_Γ_eV": {"r²SCAN+rVV10": 2.1, "PBE0-D3(BJ)": 3.84}}, "atoms_about_M_at_the_top_Å": "Ti(M) 0.00 0.00 0.00; O -0.33 -0.36 -1.75; O 1.88 0.30 -0.30; O 0.52 1.81 0.71; O -0.03 -2.06 0.18; O(X) -1.15 -0.53 1.64; O -1.75 1.14 -0.01; H(H) -0.01 -0.68 2.32; H 1.23 0.67 2.25; S(Y) 1.44 -0.64 2.15; Ti -1.48 -2.46 1.25; Ti -2.87 0.15 1.27; O -3.10 -1.53 0.55; O -1.79 1.87 2.78; O 3.30 1.50 1.92; O 3.26 -2.52 0.88; O -1.46 -2.30 3.37; O -0.69 -0.07 4.49; O -3.30 -0.12 3.19; O 1.58 -2.83 3.39; O 1.77 0.85 4.29; Ti 0.49 -1.80 4.37", "rates": {"25 °C": {"log10_prefactor_per_s": 14.4, "log10_rate_once_there_per_s": 1.2, "log10_rate_at_1_bar_per_s": -52.4, "its_range_over_the_methods": [-60.2, -49.7], "free_energy_of_reaction_eV": 3.06}, "400 °C": {"log10_prefactor_per_s": 13.7, "log10_rate_once_there_per_s": 7.8, "log10_rate_at_1_bar_per_s": -21.1, "its_range_over_the_methods": [-24.5, -19.8], "free_energy_of_reaction_eV": 3.77}, "900 °C": {"log10_prefactor_per_s": 13.5, "log10_rate_once_there_per_s": 10.1, "log10_rate_at_1_bar_per_s": -10.2, "its_range_over_the_methods": [-12.2, -9.5], "free_energy_of_reaction_eV": 4.68}}}}, {"cell": 2, "atoms_M_and_X": [95, 71], "chosen_for": "being typical", "outcome": "By DFT, the molecule splits at another bond first, so only these products are given, as DFT relaxed them from the potential's.", "over_the_free_gas_and_the_bare_film_eV": {"products": {"r²SCAN+rVV10": 1.63, "r²SCAN": 2.1, "rev-vdW-DF2": 1.75, "PBE0-D3(BJ)": 1.47}}, "r²SCAN+rVV10": {"zero-point_energies_to_add_eV": {"products": 0.18}, "bare_film": {"M's_neighbours_Å": "O 1.76, O 1.85, O 1.94, O 1.95, O 2.19, O 2.44", "X's_neighbours_Å": "Ti 1.83, Ti 1.94, Ti 2.00", "angles_at_X_from_M_degrees": [113, 134], "distances_Å": {"M–X": 1.94}, "Bader_charges": {"M": 2.32, "X": -1.14}, "gap_at_Γ_eV": {"r²SCAN+rVV10": 3.0, "PBE0-D3(BJ)": 4.97}}, "products": {"distances_Å": {"M–X": 2.88, "M–Y": 2.65, "Y–H": 3.65, "X–H": 1.0}, "Bader_charges": {"M": 2.24, "X": -1.23, "Y": -0.44, "H": 0.67}, "Y's_neighbours_Å": "H 1.35, Ti 2.48, Ti 2.65", "other_bonds_changed": {"made": {"O–Ti(M)": 1, "O–Ti": 1, "Ti–S(Y)": 1}, "parted": {"O–Ti(M)": 1}}, "gap_at_Γ_eV": {"r²SCAN+rVV10": 2.04, "PBE0-D3(BJ)": 3.79}}, "atoms_about_M_in_the_products_Å": "Ti(M) 0.00 0.00 0.00; O -1.17 1.40 0.23; O 1.41 1.18 -0.19; O -0.69 -0.58 1.62; O 0.24 -0.75 -1.72; H(H) -2.09 -0.86 0.77; S(Y) 1.28 -2.24 0.59; O(X) -2.77 -0.78 0.05; H 0.13 -2.93 0.40; O -1.59 -2.52 -0.97; Ti 0.25 -1.62 2.76; O 3.49 -0.89 0.48; O -2.99 0.50 2.19; O 1.95 -0.87 3.17; Ti -4.19 0.31 0.57; Ti -3.41 -2.51 -0.82; O -1.99 -2.06 3.35; O 0.37 -3.42 3.05; O -5.00 -1.14 -0.76; O -4.25 -2.91 0.92; O -5.11 -0.64 1.87", "rates": {"25 °C": {"free_energy_of_reaction_eV": 2.31}, "400 °C": {"free_energy_of_reaction_eV": 2.99}, "900 °C": {"free_energy_of_reaction_eV": 3.86}}}}], "run_times": ["r²SCAN+rVV10 relaxation of the film alone, in VASP, 3 runs (108 atoms): 407 to 551 s each on 16 vCPUs (AMD EPYC, Intel Xeon).", "a search for the reaction's paths with the learned potential PET-MAD and D3(BJ), 3 runs (111 atoms): 3,981 to 12,369 s each on 8 vCPUs (AMD EPYC).", "r²SCAN+rVV10 search for the saddle and its two sides, in VASP, with the learned potential PET-MAD choosing the steps, 5 runs (111 atoms): 2,367 to 21,200 s each on 16 vCPUs (AMD EPYC).", "r²SCAN+rVV10 relaxation of the products, in VASP, with the learned potential PET-MAD choosing the steps, 5 runs (111 atoms): 354 to 748 s each on 16 vCPUs (AMD EPYC, Intel Xeon).", "single points in r²SCAN+rVV10, then rev-vdW-DF2, then r²SCAN, then PBE0-D3(BJ), in VASP, 15 runs (3 to 111 atoms): 213 to 9,845 s each on 16 vCPUs (AMD EPYC, Intel Xeon).", "r²SCAN+rVV10 vibrations of the reacting atoms, by finite differences, in VASP, 18 runs (108 to 111 atoms): 1,178 to 4,362 s each on 16 vCPUs (AMD EPYC, Intel Xeon).", "r²SCAN+rVV10 single points with no spin, opposed spins and as a triplet, in VASP, 9 runs (111 atoms): 1,139 to 3,509 s each on 16 vCPUs (AMD EPYC, Intel Xeon).", "r²SCAN+rVV10 relaxation of the film once the gas is taken out, in VASP, with the learned potential PET-MAD choosing the steps, 5 runs (108 atoms): 627 to 1,826 s each on 16 vCPUs (AMD EPYC, Intel Xeon).", "r²SCAN+rVV10 relaxation and vibrations of the free gas, in VASP (3 atoms): 383 s on 16 vCPUs (AMD EPYC)."]}